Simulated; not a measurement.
{"formula": "Y5Al4", "space_group": "C2/m", "property": "electric field gradients and quadrupole couplings", "method": {"name": "r²SCAN", "program": "dft", "known_error": "These runs use the DFT code's usual PAW data, as the ground state did."}, "notes": ["The gradients are for atoms at rest. Vzz is the tensor's principal value of largest size. A coupling is the size of eQVzz/h, for the isotope's tabulated quadrupole moment Q (Stone, IAEA, INDC(NDS)-0833, 2021). A site's number counts its element's sites in the structure's order.", "The gradients are those of the magnetic state, whose order, uneven filling of the orbitals or slight distortion can give a site a gradient or an asymmetry that the structure's symmetry forbids. Where it makes a site's atoms differ, the largest is given. An NQR line leaves out the hyperfine field of that order, which would split it."], "caution": "Some of these results are doubtful; see the notes after them.", "values": {"sites": {"Y1": {"Vzz_1e21_V_per_m2": 15.7, "asymmetry": 0.49}, "Y2": {"Vzz_1e21_V_per_m2": 2.97, "asymmetry": 0.41}, "Y3": {"Vzz_1e21_V_per_m2": 2.84, "asymmetry": 0.27}, "Al1": {"Vzz_1e21_V_per_m2": -1.07, "asymmetry": 0.81, "Vzz_axis": "along b", "isotope": "27Al", "quadrupole_coupling_size_MHz": 3.78, "highest_NQR_line_MHz": 1.03}, "Al2": {"Vzz_1e21_V_per_m2": 1.42, "asymmetry": 0.87, "Vzz_axis": "at 85° to its shortest bond (to Al)", "isotope": "27Al", "quadrupole_coupling_size_MHz": 5.02, "highest_NQR_line_MHz": 1.36}}}, "structure": {"cell": {"a": 10.913, "b": 4.598, "c": 10.236, "beta": 113.28}, "sites": [["Y", "2a", 0, 0, 0], ["Y", "4i", 0.0981, 0, 0.3927], ["Y", "4i", 0.2455, 0, 0.823], ["Al", "4i", 0.3846, 0, 0.3881], ["Al", "4i", 0.4459, 0, 0.1639]], "relaxed_in": "r²SCAN", "starting_structure": "a calculated one from the Alexandria database"}, "ground_state": {"method": "r²SCAN", "program": "dft", "energy_above_hull_meV_per_atom": 20, "magnetic_order": "ferromagnetic"}, "notes_on_the_results": {"notes": ["By Löwdin's projections in the DFT code, Al1's p orbital along the axis of Vzz holds 0.95 electrons, and the two across it 0.83 each on average; Al2's p orbital along the axis of Vzz holds 0.88 electrons, and the two across it 0.87 each on average. These counts move charge from anions to cations, so they compare only between sites with like neighbours, and to about 0.03 electron. In our tests an imbalance of under 0.2 electron followed the gradient poorly.", "At Y1, Y2 and Y3, a coarser mesh of k-points may change the gradient by up to a quarter, or by 0.04 × 10²¹ V/m² where it is small.", "Where the asymmetry is near 1, Vzz's sign and axis say little.", "The remaining notes are on the crystal's structure and ground state.", "DFT often gives a metal weak moments that the real one lacks, so this one's may not be real."]}, "run_times": {"this_property": ["r²SCAN single point with electric field gradients (9 atoms, 1,680 k-points, spin-polarised): 2.4 min on 16 vCPUs (Intel Xeon).", "r²SCAN single point with electric field gradients on a coarser k-mesh as a check (9 atoms, 864 k-points, spin-polarised): 88 s on 16 vCPUs (Intel Xeon).", "r²SCAN single point, 2 runs (9 atoms, 480 k-points, spin-polarised): 46 to 47 s each on 16 vCPUs (AMD EPYC).", "Together these used 86 vCPU-minutes."]}}